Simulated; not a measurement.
{"material": "amorphous Al₂O₃ on InAlAs₂", "family": "amorphous insulators on silicon, germanium and other cubic channels", "design": {"channel": "InAlAs2", "host": "Al", "guest": null, "share": 0.1, "nitrogen": 0}, "what": "one periodic stack of amorphous Al₂O₃ and InAlAs₂(001), with two interfaces", "formula": "Al92In24As40O114", "method": "A stack is periodic, with two abrupt interfaces on InAlAs₂(001), and has no native oxide, interlayer, hydrogen or fixed charge. Both of the channel's faces end in Al and In. The insulator has just enough extra anions to take the electrons of the faces' cut bonds. The channel is an unstrained, ordered cell of eight atoms, and not a random alloy. The insulator was melted and quenched between the faces by the learned potential PET-MAD, with every mass set to 25 u, under restraints that keep the channel whole, its back bonds free of anions, the anions apart and the film unpolarised. Then r²SCAN relaxed it for up to about eight steps at one k-point, with the channel's inner planes held, and lined up the two sides by the potentials at their atoms. The insulator's edges are medians over 6 cells of the glass alone, which PET-MAD quenched and r²SCAN relaxed. They are from PBE0 with 1/ε∞ of exact exchange, in one snapshot of PET-MAD's zero-point and 300 K vibrations. The channel's edges are HSE06's at r²SCAN's lattice, with the valence edge raised as spin–orbit coupling raises r²SCAN's. The code is our DFT code, but for the channel's lattice and spin–orbit shift and the glass's ε∞, which are VASP's.", "check_against_measurements": {"summary": "This method failed its check, against internal photoemission from one group on 12 channels and photoemission from seven groups on silicon. Between channels, a change in the insulator's conduction edge over the channel's valence edge was 0.68 eV off (root mean square), where 0.5 was allowed and predicting no change gives 0.70. A change of insulator was 0.69 eV off for electrons, against 0.64, and 0.87 for holes, against 0.92. Without silica, both were about twice as far off as predicting no change. Against internal photoemission, the conduction edges of insulators other than silica lay 0.5 eV too low on silicon, on average, and 0.5 eV too high on germanium. Barriers for holes were 0.7 eV too high on average, and Al₂O₃'s and HfO₂'s on silicon 0.9 to 2.3 eV too high. Nine of the alloy channels weren't compared, SiGe among them. The channel's gap, which the barrier for electrons subtracts, is unchecked, as are the density, the permittivity and the bonds.", "properties": {}}, "caveats": ["The potential feels no long-range field, and it sets where the ions near the interface end up, and so the interface's dipole. Melting eight pairs again in r²SCAN moved their mean barriers by up to 0.7 eV, and the standard errors leave that out.", "A stack has a gap if r²SCAN gives it over 0.3 eV at its one k-point. The others are averaged in, and the mean is unsound if they are the majority.", "By our own rule, a cell is partly crystallised if its cations' strongest Bragg peak is over half a perfect crystal's. Glassy ones have 0.15 to 0.4 of it, and some lie between.", "The hybrid's gaps of these glasses can miss those of real films by about 2 eV either way. Silica's is 9.9 eV against a measured 8.9 (Afanas'ev and Stesmans, 2000)."], "against_photoemission": "In this design's mean, the insulator's conduction edge over the channel's valence edge is 0.31 eV below one group's measured value, and the barrier for holes is 1.51 eV above what follows from that group's gap of the insulator.", "this_stack": {"electron_barrier_ev": 2.613, "hole_barrier_ev": 3.276, "r2scan_gap_at_one_k_point_ev": 1.843}, "mean_of_all_stacks": {"electron_barrier_ev": 1.977, "hole_barrier_ev": 3.912, "percent_with_a_gap": 100.0}, "partly_crystallised": false, "strongest_bragg_peak_of_the_cations": 0.254, "mean_atom_of_the_channel_faces": {"bonds_to_insulator_anions": 2.125, "bonds_to_insulator_cations": 0.438, "bonds_along_the_face": 0.0, "share_with_under_four_bonds": 0.0}, "largest_force_left_ev_angstrom": 0.198, "quench_ps": 13.8, "structure_from_learned_potential": {"lattice_angstrom": [[11.771, 0.0, 0.0], [0.0, 11.771, 0.0], [0.0, 0.0, 32.217]], "sites_fractional": [["Al", 0.0103, 0.0366, 0.4754], ["In", 0.2333, 0.2616, 0.4605], ["Al", 0.952, 0.504, 0.4551], ["In", 0.2749, 0.7796, 0.4421], ["Al", 0.4797, 0.9967, 0.452], ["In", 0.7681, 0.268, 0.4503], ["Al", 0.5314, 0.5123, 0.4552], ["In", 0.7241, 0.7447, 0.4589], ["As", 0.0994, 0.3865, 0.4146], ["As", 0.371, 0.1367, 0.4106], ["As", 0.1097, 0.8935, 0.4108], ["As", 0.3972, 0.6211, 0.4099], ["As", 0.6147, 0.3731, 0.4079], ["As", 0.8996, 0.124, 0.4138], ["As", 0.6115, 0.8807, 0.41], ["As", 0.8742, 0.645, 0.409], ["Al", 0.0026, 0.2516, 0.3658], ["In", 0.2489, 0.003, 0.3639], ["Al", 0.0067, 0.7595, 0.3656], ["In", 0.2487, 0.4996, 0.3667], ["Al", 0.495, 0.2477, 0.3648], ["In", 0.7559, 0.0034, 0.3667], ["Al", 0.5035, 0.7512, 0.3641], ["In", 0.7518, 0.5039, 0.3641], ["As", 0.1142, 0.125, 0.3197], ["As", 0.3858, 0.375, 0.3197], ["As", 0.1142, 0.625, 0.3197], ["As", 0.3858, 0.875, 0.3197], ["As", 0.6142, 0.125, 0.3197], ["As", 0.8858, 0.375, 0.3197], ["As", 0.6142, 0.625, 0.3197], ["As", 0.8858, 0.875, 0.3197], ["Al", 0.0, 0.0, 0.274], ["In", 0.25, 0.25, 0.274], ["Al", 0.0, 0.5, 0.274], ["In", 0.25, 0.75, 0.274], ["Al", 0.5, 0.0, 0.274], ["In", 0.75, 0.25, 0.274], ["Al", 0.5, 0.5, 0.274], ["In", 0.75, 0.75, 0.274], ["As", 0.1142, 0.375, 0.2283], ["As", 0.3858, 0.125, 0.2283], ["As", 0.1142, 0.875, 0.2283], ["As", 0.3858, 0.625, 0.2283], ["As", 0.6142, 0.375, 0.2283], ["As", 0.8858, 0.125, 0.2283], ["As", 0.6142, 0.875, 0.2283], ["As", 0.8858, 0.625, 0.2283], ["Al", 0.0, 0.25, 0.1827], ["In", 0.25, 0.0, 0.1827], ["Al", 0.0, 0.75, 0.1827], ["In", 0.25, 0.5, 0.1827], ["Al", 0.5, 0.25, 0.1827], ["In", 0.75, 0.0, 0.1827], ["Al", 0.5, 0.75, 0.1827], ["In", 0.75, 0.5, 0.1827], ["As", 0.1142, 0.125, 0.137], ["As", 0.3858, 0.375, 0.137], ["As", 0.1142, 0.625, 0.137], ["As", 0.3858, 0.875, 0.137], ["As", 0.6142, 0.125, 0.137], ["As", 0.8858, 0.375, 0.137], ["As", 0.6142, 0.625, 0.137], ["As", 0.8858, 0.875, 0.137], ["Al", 0.9998, 0.9978, 0.0936], ["In", 0.2576, 0.2454, 0.0934], ["Al", 0.008, 0.5053, 0.0895], ["In", 0.2546, 0.743, 0.0902], ["Al", 0.5128, 0.993, 0.0901], ["In", 0.7522, 0.243, 0.0897], ["Al", 0.5108, 0.495, 0.09], ["In", 0.7538, 0.7461, 0.0874], ["As", 0.1404, 0.3837, 0.0475], ["As", 0.4022, 0.1295, 0.0494], ["As", 0.1215, 0.8842, 0.0495], ["As", 0.4041, 0.6281, 0.044], ["As", 0.6243, 0.3709, 0.0401], ["As", 0.8894, 0.111, 0.0457], ["As", 0.6281, 0.8774, 0.0387], ["As", 0.9083, 0.6388, 0.0401], ["Al", 0.0301, 0.2357, 0.012], ["In", 0.2582, 0.0132, 0.0078], ["Al", 0.0254, 0.7949, 0.9916], ["In", 0.3132, 0.4663, 0.0012], ["Al", 0.4989, 0.2409, 0.9946], ["In", 0.7907, 0.9787, 0.9885], ["Al", 0.4814, 0.7774, 0.9948], ["In", 0.808, 0.4648, 0.0066], ["O", 0.7858, 0.8111, 0.5149], ["O", 0.9365, 0.3328, 0.9908], ["O", 0.8655, 0.6341, 0.8723], ["Al", 0.1368, 0.3397, 0.8754], ["O", 0.2615, 0.4888, 0.4943], ["O", 0.8939, 0.0035, 0.8763], ["Al", 0.7071, 0.4363, 0.6614], ["O", 0.474, 0.7393, 0.6193], ["Al", 0.7626, 0.7805, 0.5715], ["Al", 0.0721, 0.6294, 0.7518], ["Al", 0.7366, 0.6493, 0.6983], ["O", 0.4345, 0.1666, 0.7087], ["Al", 0.5417, 0.2289, 0.6238], ["O", 0.0908, 0.8072, 0.5781], ["O", 0.3263, 0.5161, 0.7898], ["O", 0.317, 0.7819, 0.5553], ["Al", 0.4153, 0.1683, 0.7653], ["O", 0.1937, 0.8864, 0.8099], ["Al", 0.3466, 0.2491, 0.5771], ["O", 0.6038, 0.0997, 0.6398], ["O", 0.4974, 0.6817, 0.7702], ["Al", 0.5353, 0.0376, 0.6891], ["Al", 0.8851, 0.444, 0.7343], ["O", 0.3054, 0.3992, 0.5739], ["O", 0.3911, 0.2517, 0.6321], ["O", 0.6559, 0.5731, 0.6432], ["Al", 0.1546, 0.837, 0.5324], ["Al", 0.449, 0.9598, 0.7808], ["O", 0.116, 0.443, 0.6384], ["O", 0.5364, 0.0943, 0.7824], ["O", 0.7348, 0.3921, 0.8672], ["Al", 0.9332, 0.1235, 0.6364], ["Al", 0.7997, 0.1307, 0.5427], ["O", 0.4331, 0.944, 0.7245], ["O", 0.6752, 0.8775, 0.6047], ["O", 0.0158, 0.0235, 0.8063], ["Al", 0.7621, 0.2383, 0.8763], ["O", 0.1427, 0.9742, 0.7289], ["Al", 0.5124, 0.6072, 0.9124], ["O", 0.7179, 0.595, 0.8184], ["Al", 0.286, 0.4092, 0.7554], ["O", 0.6647, 0.0061, 0.7137], ["Al", 0.1773, 0.1441, 0.9314], ["O", 0.7675, 0.2545, 0.5165], ["Al", 0.5883, 0.5676, 0.5352], ["Al", 0.9253, 0.8088, 0.7009], ["O", 0.2342, 0.9478, 0.6546], ["O", 0.8539, 0.2004, 0.8345], ["Al", 0.6697, 0.0235, 0.7706], ["O", 0.467, 0.9441, 0.6505], ["Al", 0.6589, 0.4497, 0.8224], ["O", 0.0107, 0.5754, 0.4976], ["O", 0.8417, 0.4241, 0.4758], ["O", 0.7021, 0.3536, 0.7856], ["O", 0.5244, 0.6942, 0.8629], ["Al", 0.1593, 0.5859, 0.508], ["O", 0.496, 0.2066, 0.5696], ["O", 0.9306, 0.4265, 0.5586], ["O", 0.1716, 0.5717, 0.7112], ["O", 0.0953, 0.6293, 0.8053], ["O", 0.4762, 0.9533, 0.562], ["O", 0.1962, 0.163, 0.6735], ["Al", 0.327, 0.2394, 0.6801], ["O", 0.4327, 0.3031, 0.8708], ["Al", 0.9828, 0.1176, 0.8504], ["Al", 0.3889, 0.3872, 0.8298], ["O", 0.04, 0.8203, 0.8871], ["O", 0.2314, 0.2749, 0.9122], ["O", 0.9264, 0.5725, 0.7587], ["O", 0.9923, 0.2549, 0.6284], ["O", 0.1228, 0.1558, 0.982], ["Al", 0.3549, 0.8978, 0.6818], ["O", 0.7432, 0.7137, 0.7496], ["O", 0.8444, 0.2294, 0.9197], ["Al", 0.5297, 0.6485, 0.6596], ["O", 0.4937, 0.9497, 0.9058], ["Al", 0.211, 0.1111, 0.5319], ["Al", 0.5277, 0.8782, 0.6077], ["Al", 0.9048, 0.9238, 0.7923], ["O", 0.2813, 0.042, 0.9419], ["O", 0.1298, 0.1692, 0.7601], ["O", 0.6575, 0.6709, 0.5682], ["O", 0.2742, 0.6109, 0.6229], ["O", 0.6162, 0.6145, 0.4819], ["Al", 0.993, 0.9477, 0.9103], ["Al", 0.5982, 0.7656, 0.7493], ["Al", 0.373, 0.3526, 0.9158], ["O", 0.2737, 0.7739, 0.6932], ["O", 0.5328, 0.0804, 0.4899], ["O", 0.6981, 0.4699, 0.5532], ["Al", 0.0645, 0.2865, 0.7828], ["O", 0.8323, 0.1356, 0.5945], ["O", 0.0454, 0.0344, 0.6132], ["Al", 0.2055, 0.4923, 0.6003], ["O", 0.6174, 0.3343, 0.6465], ["O", 0.6799, 0.0529, 0.5568], ["Al", 0.371, 0.4649, 0.5292], ["Al", 0.13, 0.4294, 0.6963], ["O", 0.7557, 0.4916, 0.7096], ["O", 0.0759, 0.077, 0.8983], ["O", 0.9121, 0.7733, 0.8105], ["O", 0.5577, 0.1544, 0.9586], ["O", 0.6045, 0.7307, 0.6949], ["Al", 0.7924, 0.5135, 0.8958], ["O", 0.8476, 0.7116, 0.6738], ["O", 0.5118, 0.7107, 0.9497], ["O", 0.6815, 0.84, 0.8654], ["Al", 0.4408, 0.6157, 0.8112], ["Al", 0.2871, 0.6291, 0.6801], ["Al", 0.5972, 0.0606, 0.9213], ["Al", 0.3605, 0.9208, 0.9305], ["Al", 0.0006, 0.6998, 0.8523], ["O", 0.9237, 0.3266, 0.7669], ["O", 0.0508, 0.7604, 0.728], ["Al", 0.5433, 0.0837, 0.5425], ["O", 0.8347, 0.4667, 0.943], ["O", 0.1255, 0.5622, 0.5617], ["O", 0.2784, 0.8296, 0.8976], ["O", 0.9515, 0.9017, 0.962], ["Al", 0.7255, 0.0282, 0.6131], ["O", 0.7719, 0.9785, 0.8106], ["O", 0.4008, 0.8841, 0.4754], ["O", 0.8275, 0.4555, 0.6288], ["O", 0.5899, 0.8906, 0.7778], ["Al", 0.9217, 0.3438, 0.9367], ["O", 0.2408, 0.9665, 0.5271], ["Al", 0.8218, 0.0453, 0.7091], ["Al", 0.0972, 0.1111, 0.7122], ["O", 0.4244, 0.8901, 0.83], ["O", 0.5116, 0.4833, 0.8269], ["Al", 0.2098, 0.5749, 0.8351], ["O", 0.7174, 0.9755, 0.9313], ["O", 0.3047, 0.2249, 0.5196], ["Al", 0.1415, 0.8553, 0.6954], ["O", 0.8246, 0.0145, 0.6546], ["O", 0.7791, 0.1327, 0.7535], ["Al", 0.3735, 0.896, 0.5292], ["Al", 0.8051, 0.2483, 0.7854], ["Al", 0.3688, 0.6793, 0.5877], ["O", 0.4219, 0.5766, 0.6829], ["O", 0.2382, 0.4294, 0.8506], ["O", 0.2761, 0.3683, 0.7015], ["O", 0.1115, 0.1363, 0.4918], ["O", 0.3218, 0.0594, 0.7821], ["Al", 0.6958, 0.6878, 0.8634], ["O", 0.025, 0.3887, 0.9034], ["O", 0.1264, 0.63, 0.8788], ["O", 0.1871, 0.7265, 0.4958], ["Al", 0.8977, 0.9044, 0.5261], ["O", 0.3943, 0.3271, 0.9711], ["O", 0.24, 0.1382, 0.5854], ["O", 0.0207, 0.8576, 0.6622], ["Al", 0.0067, 0.8876, 0.6097], ["O", 0.4973, 0.4439, 0.5017], ["O", 0.8785, 0.8864, 0.5797], ["O", 0.9787, 0.4179, 0.6931], ["O", 0.407, 0.5022, 0.9206], ["O", 0.3709, 0.3047, 0.7815], ["Al", 0.8294, 0.6597, 0.7881], ["O", 0.0773, 0.2468, 0.8363], ["O", 0.8673, 0.6499, 0.5765], ["O", 0.8829, 0.047, 0.5087], ["Al", 0.1553, 0.744, 0.9117], ["Al", 0.7518, 0.5609, 0.5954], ["O", 0.3186, 0.6792, 0.8359], ["O", 0.3767, 0.8772, 0.9824], ["Al", 0.9652, 0.3923, 0.6363], ["Al", 0.2915, 0.826, 0.8408], ["O", 0.6639, 0.5874, 0.9033], ["O", 0.4411, 0.5804, 0.5557], ["O", 0.8805, 0.9193, 0.7361], ["Al", 0.5296, 0.8474, 0.8655], ["O", 0.9589, 0.1194, 0.6948], ["O", 0.0326, 0.9026, 0.5031], ["Al", 0.1833, 0.07, 0.6295], ["Al", 0.1699, 0.0137, 0.7832], ["O", 0.6661, 0.1144, 0.875], ["Al", 0.7509, 0.9813, 0.8673], ["Al", 0.9747, 0.5655, 0.5533], ["O", 0.1293, 0.7312, 0.9634], ["Al", 0.8108, 0.3926, 0.5299], ["O", 0.1347, 0.401, 0.7579]]}, "structure_after_r2scan": {"lattice_angstrom": [[11.771, 0.0, 0.0], [0.0, 11.771, 0.0], [0.0, 0.0, 32.217]], "sites_fractional": [["Al", 0.9869, 0.0352, 0.4757], ["In", 0.2252, 0.242, 0.4605], ["Al", 0.9489, 0.5023, 0.4594], ["In", 0.2667, 0.7732, 0.4431], ["Al", 0.4696, 0.9878, 0.4544], ["In", 0.761, 0.2687, 0.454], ["Al", 0.5202, 0.505, 0.4566], ["In", 0.7121, 0.7328, 0.4597], ["As", 0.0969, 0.3822, 0.4176], ["As", 0.3683, 0.13, 0.4109], ["As", 0.1045, 0.8892, 0.4111], ["As", 0.3916, 0.6186, 0.4106], ["As", 0.6108, 0.3705, 0.4092], ["As", 0.8895, 0.1255, 0.4145], ["As", 0.6049, 0.8752, 0.4116], ["As", 0.8719, 0.6408, 0.4115], ["Al", 0.0005, 0.2507, 0.3667], ["In", 0.2447, 0.9978, 0.3638], ["Al", 0.0036, 0.7556, 0.3659], ["In", 0.2445, 0.4954, 0.3676], ["Al", 0.4928, 0.245, 0.3652], ["In", 0.7499, 0.9986, 0.3674], ["Al", 0.4995, 0.7479, 0.3643], ["In", 0.7498, 0.5013, 0.3651], ["As", 0.1142, 0.125, 0.3197], ["As", 0.3858, 0.375, 0.3197], ["As", 0.1142, 0.625, 0.3197], ["As", 0.3858, 0.875, 0.3197], ["As", 0.6142, 0.125, 0.3197], ["As", 0.8858, 0.375, 0.3197], ["As", 0.6142, 0.625, 0.3197], ["As", 0.8858, 0.875, 0.3197], ["Al", 0.0, 0.0, 0.274], ["In", 0.25, 0.25, 0.274], ["Al", 0.0, 0.5, 0.274], ["In", 0.25, 0.75, 0.274], ["Al", 0.5, 0.0, 0.274], ["In", 0.75, 0.25, 0.274], ["Al", 0.5, 0.5, 0.274], ["In", 0.75, 0.75, 0.274], ["As", 0.1142, 0.375, 0.2283], ["As", 0.3858, 0.125, 0.2283], ["As", 0.1142, 0.875, 0.2283], ["As", 0.3858, 0.625, 0.2283], ["As", 0.6142, 0.375, 0.2283], ["As", 0.8858, 0.125, 0.2283], ["As", 0.6142, 0.875, 0.2283], ["As", 0.8858, 0.625, 0.2283], ["Al", 0.0, 0.25, 0.1827], ["In", 0.25, 0.0, 0.1827], ["Al", 0.0, 0.75, 0.1827], ["In", 0.25, 0.5, 0.1827], ["Al", 0.5, 0.25, 0.1827], ["In", 0.75, 0.0, 0.1827], ["Al", 0.5, 0.75, 0.1827], ["In", 0.75, 0.5, 0.1827], ["As", 0.1142, 0.125, 0.137], ["As", 0.3858, 0.375, 0.137], ["As", 0.1142, 0.625, 0.137], ["As", 0.3858, 0.875, 0.137], ["As", 0.6142, 0.125, 0.137], ["As", 0.8858, 0.375, 0.137], ["As", 0.6142, 0.625, 0.137], ["As", 0.8858, 0.875, 0.137], ["Al", 0.9957, 0.0006, 0.0929], ["In", 0.2511, 0.2523, 0.0924], ["Al", 0.0076, 0.5042, 0.0884], ["In", 0.2486, 0.7466, 0.0917], ["Al", 0.5107, 0.9927, 0.0911], ["In", 0.7486, 0.2465, 0.089], ["Al", 0.5084, 0.4939, 0.0904], ["In", 0.7514, 0.7474, 0.088], ["As", 0.1369, 0.387, 0.0439], ["As", 0.3936, 0.1244, 0.0516], ["As", 0.1109, 0.8782, 0.0496], ["As", 0.3918, 0.6237, 0.0487], ["As", 0.617, 0.3704, 0.0386], ["As", 0.8811, 0.1115, 0.0451], ["As", 0.6221, 0.8771, 0.0402], ["As", 0.8996, 0.6357, 0.0395], ["Al", 0.0173, 0.2409, 0.0111], ["In", 0.2488, 0.0081, 0.0106], ["Al", 0.0126, 0.7819, 0.993], ["In", 0.3146, 0.473, 0.9963], ["Al", 0.4909, 0.2293, 0.997], ["In", 0.7804, 0.9757, 0.9882], ["Al", 0.4717, 0.7686, 0.0013], ["In", 0.7948, 0.4696, 0.0012], ["O", 0.7646, 0.8021, 0.5164], ["O", 0.9193, 0.3348, 0.9897], ["O", 0.8741, 0.5869, 0.8561], ["Al", 0.1229, 0.3177, 0.8749], ["O", 0.2553, 0.4931, 0.4984], ["O", 0.8735, 0.9835, 0.8776], ["Al", 0.6872, 0.4207, 0.6635], ["O", 0.4634, 0.7237, 0.6267], ["Al", 0.7432, 0.7704, 0.5729], ["Al", 0.0513, 0.6109, 0.7514], ["Al", 0.7308, 0.6261, 0.7105], ["O", 0.4123, 0.1486, 0.71], ["Al", 0.5233, 0.2135, 0.6259], ["O", 0.0642, 0.7954, 0.5745], ["O", 0.2909, 0.5046, 0.7828], ["O", 0.3254, 0.7558, 0.5588], ["Al", 0.3925, 0.1481, 0.766], ["O", 0.1734, 0.8648, 0.812], ["Al", 0.3299, 0.2331, 0.5781], ["O", 0.5834, 0.0832, 0.641], ["O", 0.4965, 0.6675, 0.7805], ["Al", 0.5146, 0.0206, 0.6897], ["Al", 0.871, 0.425, 0.7348], ["O", 0.2892, 0.3823, 0.5742], ["O", 0.3721, 0.2363, 0.6333], ["O", 0.6302, 0.5508, 0.6437], ["Al", 0.1185, 0.8348, 0.528], ["Al", 0.4298, 0.9416, 0.7813], ["O", 0.0991, 0.4266, 0.638], ["O", 0.5148, 0.0779, 0.7837], ["O", 0.7059, 0.372, 0.8681], ["Al", 0.914, 0.1096, 0.638], ["Al", 0.7797, 0.1244, 0.5457], ["O", 0.4124, 0.9253, 0.7253], ["O", 0.6543, 0.865, 0.6062], ["O", 0.9964, 0.0048, 0.8074], ["Al", 0.7404, 0.2207, 0.8779], ["O", 0.1215, 0.9543, 0.7297], ["Al", 0.495, 0.5938, 0.9213], ["O", 0.6856, 0.569, 0.8247], ["Al", 0.258, 0.3826, 0.7562], ["O", 0.6441, 0.9917, 0.7145], ["Al", 0.1557, 0.1283, 0.9327], ["O", 0.7607, 0.2515, 0.5204], ["Al", 0.5794, 0.5529, 0.5371], ["Al", 0.9079, 0.791, 0.7024], ["O", 0.2121, 0.9278, 0.655], ["O", 0.8339, 0.1831, 0.8364], ["Al", 0.6499, 0.0084, 0.7713], ["O", 0.4434, 0.9314, 0.651], ["Al", 0.6266, 0.4243, 0.8236], ["O", 0.0021, 0.5741, 0.5031], ["O", 0.8431, 0.4182, 0.481], ["O", 0.6695, 0.3254, 0.7884], ["O", 0.4841, 0.6921, 0.8775], ["Al", 0.1525, 0.5866, 0.5131], ["O", 0.4801, 0.194, 0.5715], ["O", 0.9268, 0.4231, 0.5663], ["O", 0.1492, 0.553, 0.7108], ["O", 0.0813, 0.6141, 0.8045], ["O", 0.4563, 0.9433, 0.5635], ["O", 0.1769, 0.1424, 0.6744], ["Al", 0.3061, 0.2203, 0.6807], ["O", 0.4238, 0.2875, 0.8764], ["Al", 0.9626, 0.0982, 0.8511], ["Al", 0.3696, 0.3547, 0.8337], ["O", 0.0227, 0.7986, 0.889], ["O", 0.2189, 0.2541, 0.9117], ["O", 0.9085, 0.5513, 0.7615], ["O", 0.9746, 0.2399, 0.6296], ["O", 0.1059, 0.1522, 0.9829], ["Al", 0.3343, 0.8799, 0.6823], ["O", 0.7339, 0.6896, 0.7611], ["O", 0.8201, 0.2201, 0.9221], ["Al", 0.5187, 0.6315, 0.6664], ["O", 0.4713, 0.9411, 0.9095], ["Al", 0.196, 0.0946, 0.533], ["Al", 0.5065, 0.8632, 0.609], ["Al", 0.8856, 0.9046, 0.7931], ["O", 0.2565, 0.0236, 0.9443], ["O", 0.1095, 0.1492, 0.7609], ["O", 0.6414, 0.6598, 0.5704], ["O", 0.2705, 0.5866, 0.6269], ["O", 0.6053, 0.6046, 0.4842], ["Al", 0.9753, 0.9285, 0.9106], ["Al", 0.5933, 0.7473, 0.7559], ["Al", 0.3559, 0.3311, 0.9205], ["O", 0.254, 0.756, 0.6947], ["O", 0.5223, 0.0746, 0.4912], ["O", 0.692, 0.461, 0.5552], ["Al", 0.04, 0.2647, 0.783], ["O", 0.8102, 0.126, 0.5976], ["O", 0.0253, 0.0183, 0.6145], ["Al", 0.1941, 0.4766, 0.602], ["O", 0.6008, 0.3132, 0.6509], ["O", 0.6626, 0.0408, 0.5582], ["Al", 0.3625, 0.4524, 0.5315], ["Al", 0.1083, 0.4118, 0.6949], ["O", 0.7366, 0.4702, 0.7132], ["O", 0.0553, 0.0602, 0.8992], ["O", 0.9033, 0.7613, 0.8125], ["O", 0.5504, 0.1404, 0.9618], ["O", 0.5998, 0.7031, 0.703], ["Al", 0.772, 0.5031, 0.8877], ["O", 0.8312, 0.6854, 0.6802], ["O", 0.5103, 0.6774, 0.9635], ["O", 0.6501, 0.822, 0.8639], ["Al", 0.4047, 0.5829, 0.803], ["Al", 0.272, 0.6104, 0.6836], ["Al", 0.582, 0.0452, 0.9239], ["Al", 0.3386, 0.9051, 0.9334], ["Al", 0.9981, 0.6834, 0.8492], ["O", 0.8989, 0.3073, 0.7682], ["O", 0.0332, 0.7434, 0.7288], ["Al", 0.5256, 0.071, 0.5439], ["O", 0.8225, 0.4659, 0.9365], ["O", 0.1176, 0.5594, 0.5662], ["O", 0.2639, 0.8105, 0.8989], ["O", 0.9378, 0.8885, 0.9633], ["Al", 0.7057, 0.0143, 0.6146], ["O", 0.753, 0.9606, 0.8114], ["O", 0.3871, 0.8779, 0.4779], ["O", 0.8069, 0.4419, 0.6311], ["O", 0.5713, 0.8773, 0.7784], ["Al", 0.9016, 0.3363, 0.9352], ["O", 0.2206, 0.9475, 0.5298], ["Al", 0.8018, 0.028, 0.7099], ["Al", 0.0777, 0.0917, 0.7131], ["O", 0.4035, 0.8752, 0.8311], ["O", 0.4778, 0.461, 0.8255], ["Al", 0.1934, 0.5549, 0.8333], ["O", 0.699, 0.9543, 0.9323], ["O", 0.2921, 0.2054, 0.5207], ["Al", 0.1219, 0.8364, 0.6952], ["O", 0.8056, 0.9979, 0.6557], ["O", 0.7605, 0.1145, 0.7549], ["Al", 0.3549, 0.8758, 0.5319], ["Al", 0.7809, 0.2298, 0.7871], ["Al", 0.3689, 0.6556, 0.5929], ["O", 0.4084, 0.5671, 0.692], ["O", 0.2255, 0.4086, 0.8494], ["O", 0.2531, 0.3474, 0.7024], ["O", 0.0981, 0.1219, 0.4928], ["O", 0.3005, 0.0391, 0.7834], ["Al", 0.6275, 0.6701, 0.8606], ["O", 0.0159, 0.3642, 0.9048], ["O", 0.1196, 0.6138, 0.8783], ["O", 0.1756, 0.726, 0.4971], ["Al", 0.8715, 0.9002, 0.5266], ["O", 0.3809, 0.3095, 0.9745], ["O", 0.2226, 0.1218, 0.5865], ["O", 0.0, 0.8354, 0.6618], ["Al", 0.9857, 0.8726, 0.6097], ["O", 0.4866, 0.4328, 0.5022], ["O", 0.8568, 0.8797, 0.5804], ["O", 0.9589, 0.4008, 0.6924], ["O", 0.3844, 0.4874, 0.9291], ["O", 0.3458, 0.2834, 0.7844], ["Al", 0.8216, 0.6306, 0.8013], ["O", 0.0581, 0.2272, 0.8366], ["O", 0.8509, 0.6429, 0.5814], ["O", 0.863, 0.0441, 0.5107], ["Al", 0.14, 0.7254, 0.913], ["Al", 0.7334, 0.5518, 0.5994], ["O", 0.3037, 0.6572, 0.8338], ["O", 0.3662, 0.8634, 0.9846], ["Al", 0.9466, 0.3793, 0.6324], ["Al", 0.2746, 0.8033, 0.8413], ["O", 0.6436, 0.5757, 0.9029], ["O", 0.4392, 0.5535, 0.5622], ["O", 0.8605, 0.9017, 0.7368], ["Al", 0.5005, 0.8415, 0.8698], ["O", 0.9393, 0.103, 0.6961], ["O", 0.0024, 0.8955, 0.4998], ["Al", 0.1642, 0.052, 0.63], ["Al", 0.1492, 0.9915, 0.7843], ["O", 0.6473, 0.0949, 0.8765], ["Al", 0.7303, 0.9602, 0.8674], ["Al", 0.9663, 0.5665, 0.559], ["O", 0.1165, 0.7162, 0.965], ["Al", 0.8092, 0.3871, 0.5347], ["O", 0.1087, 0.3791, 0.7586]]}, "definitions": "The barrier for holes is the channel's valence edge less the insulator's, and that for electrons is the insulator's conduction edge less the channel's. By our own rule, the glass's valence edge passes over one filled level for every 20 anions, which in oxides usually puts it 0.2 to 0.7 eV under the highest, and with nitrogen can put it further. Its conduction edge passes over up to as many empty levels that are spread over fewer than ten atoms.", "run_times": ["r²SCAN and HSE06 on the channel's crystal in our DFT code (8 atoms): 322 s on 16 vCPUs (Intel Xeon).", "melt, quench and vibrations of the glass with PET-MAD, 6 runs (125 atoms): 1,840 to 2,189 s each on 4 vCPUs (Intel Xeon).", "r²SCAN relaxation of the glass in our DFT code, 6 runs (125 atoms): 111 to 282 s each on 16 vCPUs (AMD EPYC, Intel Xeon).", "levels of the glass in our DFT code, once with HSE06 and twice with dielectric-dependent PBE0, 6 runs (125 atoms): 141 to 354 s each on 16 vCPUs (AMD EPYC, Intel Xeon).", "melt and quench of the insulator on the channel with PET-MAD, 10 runs (270 atoms): 709 to 1,705 s each on 16 vCPUs (AMD EPYC, Intel Xeon).", "r²SCAN relaxation of the stack in our DFT code, 10 runs (270 atoms): 122 to 547 s each on 16 vCPUs (AMD EPYC, Intel Xeon)."]}